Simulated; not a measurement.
{"formula": "Li2BrCl", "space_group": "P-4m2", "property": "band gap", "method": {"name": "HSE06, without phonons or spin–orbit coupling, but for the values that name the coupling", "program": "dft"}, "notes": ["The change that spin–orbit coupling makes to the gap is from HSE06 made self-consistent with it."], "values": {"band_gap_eV": 6.44, "gap_type": "direct", "valence_top_at": "Γ", "conduction_bottom_at": "Γ", "least_direct_gap_eV": 6.44, "band_gap_with_spin_orbit_eV": 6.28, "least_direct_gap_with_spin_orbit_eV": 6.28}, "structure": {"cell": {"a": 4.012, "c": 5.626}, "sites": [["Li", "2g", 0, 0.5, 0.269], ["Br", "1a", 0, 0, 0], ["Cl", "1c", 0.5, 0.5, 0.5]], "relaxed_in": "r²SCAN", "starting_structure": "a calculated one from the Open Quantum Materials Database"}, "ground_state": {"method": "r²SCAN", "program": "dft", "energy_above_hull_meV_per_atom": 10, "band_gap_eV": 5.86, "magnetic_order": "none"}, "notes_on_the_results": {"on_the_method": {"known_error": "In our tests on 19 halides to which it gave over 6 eV, HSE06 was 2 eV narrower than the measured gap on average."}}, "run_times": {"this_property": ["HSE06 single point with band energies (4 atoms, 64 k-points, bands at 1 k-point): 7 s on 16 vCPUs (Intel Xeon).", "r²SCAN+SOC single point with band energies (4 atoms, 64 k-points, with a search for the band edges over many further k-points): 10 s on 4 vCPUs (Intel Xeon).", "HSE06+SOC single point (4 atoms, 64 k-points): 11 s on 16 vCPUs (AMD EPYC).", "Together these used 5.5 vCPU-minutes."]}}